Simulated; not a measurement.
{"formula": "Ba3OsN3", "space_group": "P6_3/m", "property": "Bader charges", "method": {"name": "r²SCAN, with Bader's analysis of the density", "program": "our DFT code", "known_error": "In our tests on over 100 crystals, our DFT code's and VASP's mean charges of an element differed by 0.01 e in the median, and by about 0.3 e at most, in perchlorates, where our DFT code's match a calculation with all the electrons."}, "notes": ["A Bader charge is not an oxidation state: in a salt it's usually smaller, and in an alloy it also counts how the atoms share the space.", "Our own script averages the atoms' charges, and gives any maximum of the density on a bond between two like atoms of a non-metal or metalloid to those atoms.", "The values leave out spin–orbit coupling.", "The remaining notes are on the crystal's structure and ground state.", "The magnetic orders were compared without spin–orbit coupling, which is strong on Os, and can change which is lowest.", "r²SCAN can choose the wrong magnetic order, or give one to a crystal that really has none."], "caution": "The crystal's structure or ground state is in some doubt; see the notes after the results.", "structure": {"cell": {"a": 8.165, "c": 5.636}, "sites": [["Ba", "6h", 0.3631, 0.1015, 0.25], ["Os", "2c", "1/3", "2/3", 0.25], ["N", "6h", 0.1161, 0.6832, 0.25]], "relaxed_in": "r²SCAN", "starting_structure": "a calculated one from the Materials Project"}, "values": {"mean_charges_e": {"Ba": 1.24, "Os": 0.76, "N": -1.45}, "mean_basin_volumes_Å3": {"Ba": 28.9, "Os": 21.9, "N": 16.9}, "electrons_outside_the_atoms_per_formula_unit": 0.13}, "ground_state": {"method": "r²SCAN", "program": "our DFT code", "energy_above_hull_meV_per_atom": 0, "magnetic_order": "antiferromagnetic"}, "notes_on_the_results": {"notes": ["The density has maxima away from the nuclei, whose 0.13 electrons per formula unit belong to no atom.", "The basins leave out 2% of the cell, where the density is under 0.001 electrons per bohr³ or belongs to no atom.", "The remaining notes are on the crystal's structure and ground state.", "Without a U, the gap in r²SCAN of a compound with moments on an open d shell can be several times too narrow."]}, "run_times": {"this_property": ["Our DFT code, r²SCAN single point with Bader charges (14 atoms, 175 k-points, spin-polarised): 3.2 min on 4 vCPUs (Intel Xeon Platinum 8259CL)."]}}